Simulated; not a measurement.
{"property": "segregation of a dopant, solute or vacancy to a planar fault", "host": "Hf", "host_structure": "hcp", "fault": "I2 stacking fault on (0 0 0 1)", "guest": "Si on a site of Hf", "series": ["Guests on sites of Hf at the I2 stacking fault on (0 0 0 1) in hcp Hf"], "definition": "A segregation energy is that of the cell with the guest at a site, less that with it at the reference, 11.4 Å from the fault's middle. A negative one means that the fault binds the guest.", "method": "r²SCAN, with plane waves and PAW, in a fixed periodic cell of 120 sites, in which the faults lie 25 Å apart and the guest 11.1 Å from its images. The learned potential PET-MAD, which knows no charge, relaxed 12 starts, with the guest or its neighbours pushed off each site. r²SCAN relaxed every atom, from each ideal site, keeping each start's symmetry. The plane waves faded out smoothly about a cutoff of 330 eV, with Gaussian smearing of 0.2 eV, and energies are taken to zero width. It was relaxed on 3×3×1 k-points, and its energy is on 6×6×2. The DFT code's search for lower electronic states ran on each final structure, on the coarser mesh, and included magnetic ones. PBEsol and RPBE repeated the main sites as single points on r²SCAN's structures, at 300 and 300 eV. The structures were scaled by 0.989 for PBEsol and 1.012 for RPBE, which brings the pure host to that functional's own volume. There is no spin–orbit coupling, and no vibration or temperature. Neighbours are listed out to 3.81 Å, or to 1.22 times the nearest one's distance if that is more.", "known_errors": "No segregation energy has been checked directly. The changes that they imply in an intrinsic fault's energy missed their check against four measured alloys of Cu and Ag, with 5 to 10% of solute: all fell, as measured, but the median error was 75% (8 mJ/m²), and the three of Cu fell too far. Wider or longer cells, or denser k-meshes, moved the energies of ten substitutional solutes in nonmagnetic elemental metals by 0.005 eV (5%) on average, and at most by 0.02. Larger cells weren't tried in compounds. A search with three times the starts and no symmetry changed one of 13 cases drawn at random, none of them an interstitial, by over 0.01 eV. That was Ni in TiN, by 0.06, which can leave its site in several directions. A metal's expansion is an estimate, corrected by the finer mesh's stress and a guessed stiffness, and can differ by 0.05 Å from its relaxed structure's.", "segregation_energy_on_the_site_nearest_the_fault's_middle_eV": {"r2SCAN": -0.307, "PBEsol": -0.352, "RPBE": -0.291}, "agreement": "The methods agree on the sign. They span 0.061, or 19% of their mean size.", "sites": [{"height_ang": -1.28, "segregation_energy_eV": {"r2SCAN": -0.307, "PBEsol": -0.352, "RPBE": -0.291}, "r2SCAN": {"without_the_guest": {"stacking": "cubic", "neighbours_ang": "3 Hf at 3.144, 3 Hf at 3.160, 6 Hf at 3.199"}, "neighbours_ang": "3 Hf at 3.054, 3 Hf at 3.084, 4 Hf at 3.127, 2 Hf at 3.132", "move_off_the_site_ang": 0.04, "segregation_on_the_coarser_mesh_eV": -0.284}}, {"height_ang": -3.83, "segregation_energy_eV": {"r2SCAN": -0.217, "PBEsol": -0.173, "RPBE": -0.178}, "r2SCAN": {"without_the_guest": {"stacking": "hexagonal", "neighbours_ang": "3 Hf at 3.137, 3 Hf at 3.144, 6 Hf at 3.199"}, "neighbours_ang": "3 Hf at 3.033, 3 Hf at 3.071, 6 Hf at 3.151", "move_off_the_site_ang": 0.03, "segregation_on_the_coarser_mesh_eV": -0.2}}, {"height_ang": -8.88, "segregation_energy_eV": {"r2SCAN": 0.022}, "r2SCAN": {"without_the_guest": {"stacking": "hexagonal", "neighbours_ang": "3 Hf at 3.123, 3 Hf at 3.130, 6 Hf at 3.199"}, "neighbours_ang": "3 Hf at 3.035, 3 Hf at 3.042, 6 Hf at 3.125", "move_off_the_site_ang": 0.0, "segregation_on_the_coarser_mesh_eV": 0.024}}, {"height_ang": -11.41, "role": "the reference", "stands_at_eV": 0.0, "r2SCAN": {"without_the_guest": {"stacking": "hexagonal", "neighbours_ang": "3 Hf at 3.125, 3 Hf at 3.130, 6 Hf at 3.199"}, "neighbours_ang": "6 Hf at 3.040, 6 Hf at 3.124", "move_off_the_site_ang": 0.0}}], "change_in_the_fault's_energy_for_each_percent_of_those_sites_mJ_per_m2": {"about": "It's an estimate for dilute guests spread at random, with no segregation. One part sums the energies on the 4 atomic planes of Hf nearest the fault, and is uncertain by about 1.6, from the reference alone. The other is from the fault's own stress, as each per cent changes the lattice by −0.177%, taken as alike along all axes.", "r2SCAN": -20.7, "its_parts": {"from_the_sites": -18.9, "from_the_lattice": -1.8}}, "relaxation_volume_at_the_reference_from_the_cell's_pressure_r2SCAN_ang3": -11.9, "clean_fault_r2SCAN": {"energy_mJ_per_m2": 346, "expansion_along_the_normal_ang": 0.1, "volume_for_each_site_ang3": 22.45}, "perfect_crystal_r2SCAN": {"space_group": "P6_3/mmc (194)", "unstrained_cell_to_which_the_indices_refer": {"a_ang": 3.198, "b_ang": 3.198, "c_ang": 5.047, "alpha": 90.0, "beta": 90.0, "gamma": 120.0}, "bulk_modulus_at_fixed_shape_and_sites_GPa": 110}, "structures_r2SCAN": {"about": "The atoms are those nearest the guest, in Å from it, with z along the fault's normal.", "cell_ang": [[9.596, -5.54, 0.0], [0.0, 11.08, 0.0], [-1.599, -0.923, 25.337]], "at_a_height_of_-1.28_ang": ["Si 0.000 0.000 0.000", "Hf 0.000 -1.805 2.462", "Hf -1.563 0.903 2.462", "Hf 1.565 0.904 2.464", "Hf 1.541 -0.891 -2.518", "Hf -0.001 1.780 -2.518", "Hf -1.543 -0.891 -2.519", "Hf 1.566 2.705 -0.043", "Hf 3.126 0.003 -0.043", "Hf -1.560 -2.711 -0.044", "Hf -3.128 0.005 -0.044", "Hf 1.559 -2.716 -0.044", "Hf -1.572 2.708 -0.044", "Hf -3.246 -1.874 2.552", "Hf 3.247 -1.873 2.552", "Hf 0.001 3.749 2.552", "Hf 3.236 1.869 -2.599", "Hf -0.001 -3.737 -2.600", "Hf -3.236 1.868 -2.600", "Hf -0.001 -0.001 -5.064", "Hf -1.593 -0.920 5.041", "Hf 1.591 -0.920 5.041", "Hf -0.001 1.838 5.041", "Hf -1.608 -4.588 2.514", "Hf 1.609 -4.588 2.515", "Hf -4.777 0.902 2.514", "Hf -3.169 3.688 2.515", "Hf 4.778 -0.921 -2.567", "Hf 1.591 4.598 -2.567", "Hf 3.186 -3.678 -2.567"], "at_the_reference": ["Si 0.000 0.000 0.000", "Hf -1.539 -0.889 -2.465", "Hf 1.539 -0.888 -2.465", "Hf 0.000 1.777 -2.465", "Hf 1.540 -0.890 2.466", "Hf -0.001 1.779 2.466", "Hf -1.542 -0.890 2.467", "Hf 1.590 2.687 -0.003", "Hf 3.122 0.033 -0.003", "Hf -1.533 -2.722 -0.003", "Hf -3.124 0.034 -0.003", "Hf 1.532 -2.724 -0.003", "Hf -1.593 2.689 -0.003", "Hf 0.000 -3.739 -2.530", "Hf -3.238 1.869 -2.530", "Hf 3.239 1.870 -2.530", "Hf 3.239 1.870 2.532", "Hf 0.000 -3.739 2.531", "Hf -3.238 1.870 2.531", "Hf -0.001 -0.001 5.001", "Hf -0.002 -0.001 -5.011", "Hf 4.762 -0.907 -2.503", "Hf 1.596 4.577 -2.503", "Hf 3.166 -3.671 -2.504", "Hf -1.596 4.577 -2.504", "Hf -4.763 -0.908 2.505", "Hf -3.168 -3.671 2.505", "Hf 3.168 -3.671 2.505", "Hf -1.596 4.579 2.505", "Hf -0.002 5.517 -0.005"]}, "run_times": ["r²SCAN relaxation of the perfect crystal, in the DFT code (2 atoms): 20 s on 8 vCPUs (AMD EPYC).", "r²SCAN relaxation of a fault, with single points of it and of the perfect crystal, in the DFT code (10 atoms): 717 s on 16 vCPUs (Intel Xeon).", "a search of a guest's sites and forms on the learned potential PET-MAD (120 atoms): 21 s on 16 vCPUs (AMD EPYC).", "r²SCAN runs of the wide cell without a guest, in the DFT code, 2 runs (120 atoms): 416 to 1,050 s each on 16 vCPUs (Intel Xeon).", "r²SCAN relaxation and single point of a guest at one site, in the DFT code, 4 runs (120 atoms): 2,449 to 6,405 s each on 16 vCPUs (AMD EPYC, Intel Xeon, Intel Xeon 6975P-C).", "PBEsol search for the perfect crystal's volume, in the DFT code (2 atoms): 12 s on 8 vCPUs (Intel Xeon).", "PBEsol single points on r²SCAN's structures, in the DFT code, 3 runs (120 atoms): 953 to 1,099 s each on 16 vCPUs (AMD EPYC, Intel Xeon 6975P-C).", "RPBE search for the perfect crystal's volume, in the DFT code (2 atoms): 15 s on 8 vCPUs (Intel Xeon).", "RPBE single points on r²SCAN's structures, in the DFT code, 3 runs (120 atoms): 1,230 to 1,499 s each on 16 vCPUs (AMD EPYC 9755, Intel Xeon, Intel Xeon 6975P-C)."]}